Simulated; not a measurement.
{"formula": "Ba2MgWO6", "space_group": "Fm-3m", "property": "the optical frequencies, with the atoms that move in each", "method": {"name": "lattice dynamics at Γ, starting from the crystal as relaxed in HSE06+D3", "program": "our DFT code", "run_in": "HSE06+D3", "as_run": ["Our DFT code calculated the vibrations at Γ by perturbation theory in HSE06+D3, for the relaxed crystal."], "in_general": "The harmonic frequencies at the zone centre of the primitive cell are calculated in the ground state's own method and magnetic order, for a metal or an insulator. They leave out the longitudinal shift, anharmonicity and the rest of the zone, so they can't show that a crystal is stable. Against 15 or more crystals' measurements, r²SCAN's and HSE06's highest frequency was typically 2 or 3% off, more if soft. Our DFT code gives the force constants, or VASP the forces on displaced atoms, from which our own scripts take them. The scripts impose the crystal's symmetry and the acoustic sum rule, and find the modes."}, "notes": ["Our DFT code calculated the vibrations at Γ by perturbation theory in HSE06+D3, for the relaxed crystal."], "structure": {"cell": {"a": 8.019}, "sites": [["Ba", "8c", 0.25, 0.25, 0.25], ["Mg", "4a", 0, 0, 0], ["W", "4b", 0.5, 0.5, 0.5], ["O", "24e", 0.2614, 0, 0]], "relaxed_in": "HSE06+D3", "starting_structure": "a measured one from the Crystallography Open Database"}, "values": {"lowest_optical_vibration_at_Γ_in_cm⁻¹": 126, "highest_vibration_at_Γ_without_the_longitudinal_shift_in_cm⁻¹": 855}, "notes_on_the_results": {"notes": ["Optical vibrations at Γ in cm⁻¹, each with the element that has the largest share of its kinetic energy: 126 (×3, 100% Ba), 143 (×3, 52% Ba), 145 (×3, 100% O), 275 (×3, 100% O), 298 (×3, 52% O), 341 (×3, 58% Mg), 453 (×3, 100% O), 585 (×2, 100% O), 619 (×3, 96% O), 855 (100% O). In a polar crystal these are the transverse frequencies.", "Each element's frequency in cm⁻¹, if one of its atoms moved in every primitive cell, all in step, with the other atoms held, as a root mean square over sites and directions: Ba 116, Mg 317, W 239 and O 450. The root mean square of all the frequencies at Γ, with the three acoustic ones as zero, is 374 cm⁻¹."]}, "run_times": {"this_calculation": ["Our DFT code, HSE06+D3 DFPT Γ-point phonons with their ground state (10 atoms, 4×4×4 k-mesh): 8.0 min on 16 vCPUs (AMD EPYC)."]}}